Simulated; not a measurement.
{"formula": "C3H12N12O2", "space_group": "P-1", "property": "orbital make-up of the electronic states", "method": {"name": "r²SCAN+rVV10, with Löwdin's projections of the states", "program": "our DFT code", "known_error": "In our tests on 61 crystals, our DFT code and VASP agreed within 0.05 eV on a centre and 1 point on a share nine times in ten, but another choice of orbitals often changes a share by 10 to 60% of itself, and typically moves a centre by 0.1 eV, or by 0.3 for an early metal's d and 0.7 for a metal's p."}, "notes": ["Our DFT code projects the states on free atoms' orbitals, made orthogonal by Löwdin's method, and our own script averages over energy, so counts and shares are approximate.", "A shell's centre is the mean energy of the middle 80% of its filled states, over all its element's atoms, and its marks are the means around their 10% and 90% points. Its count includes its share of the bonds, so a formally empty shell has one too.", "What a shell has below the lowest energy that is counted, as in the 2s bands of N, O and F, is left out, so its count can be short.", "Energies are from the valence-band top, and states are counted down to −12 eV. A shell may have gaps between its marks, so its centre is a mean and needn't be a level. Weight in a distant band can pull a mark far out, and the centre too.", "The shares of the highest filled and the lowest empty state are means over any states that are degenerate with them. Those within 0.3 eV can differ, since a flatter band nearby can outweigh that state.", "The rest of the states lies in shells that aren't named, such as most elements' outer s, or in no orbital, as between the atoms.", "The remaining notes are on the crystal's structure and ground state.", "In a crystal of molecules, the gap in r²SCAN+rVV10 was typically 35 to 45% narrower than by G₀W₀ in our tests."], "values": {"filled_shells": {"C 2p": {"electrons_per_atom": 2.3, "centre_eV": -5.74, "lower_mark_eV": -9.6, "upper_mark_eV": -2.7}, "H 1s": {"electrons_per_atom": 0.5, "centre_eV": -6.43, "lower_mark_eV": -9.5, "upper_mark_eV": -2.1}, "O 2p": {"electrons_per_atom": 4.5, "centre_eV": -3.06, "lower_mark_eV": -8.1, "upper_mark_eV": -0.5}, "N 2p": {"electrons_per_atom": 3.3, "centre_eV": -4.59, "lower_mark_eV": -9.1, "upper_mark_eV": -0.4}}, "shares_within_0.3_eV_of_the_valence_band_top_percent": {"N 2p": 78, "O 2p": 13, "H 1s": 4, "C 2p": 2, "the rest": 4}, "shares_within_0.3_eV_of_the_conduction_band_bottom_percent": {"N 2p": 54, "O 2p": 33, "C 2p": 8, "H 1s": 2, "the rest": 3}, "shares_of_the_highest_filled_state_percent": {"N 2p": 84, "O 2p": 7, "H 1s": 5, "C 2p": 1, "the rest": 3}, "shares_of_the_lowest_empty_state_percent": {"N 2p": 52, "O 2p": 33, "C 2p": 8, "H 1s": 3, "the rest": 4}}, "structure": {"cell": {"a": 6.708, "b": 7.832, "c": 10.4, "alpha": 102.53, "beta": 104.51, "gamma": 100.92}, "sites": [["C", "2i", 0.0343, 0.4931, 0.1843], ["C", "2i", 0.1746, 0.7158, 0.5054], ["C", "2i", 0.269, 0.0362, 0.6593], ["H", "2i", 0.0063, 0.6608, 0.4469], ["H", "2i", 0.0544, 0.746, 0.7725], ["H", "2i", 0.1861, 0.3732, 0.876], ["H", "2i", 0.2046, 0.7886, 0.0553], ["H", "2i", 0.2085, 0.6806, 0.603], ["H", "2i", 0.2085, 0.8711, 0.217], ["H", "2i", 0.2623, 0.2147, 0.1638], ["H", "2i", 0.2735, 0.6649, 0.4457], ["H", "2i", 0.3172, 0.2838, 0.335], ["H", "2i", 0.3404, 0.599, 0.1928], ["H", "2i", 0.3677, 0.4895, 0.7394], ["H", "2i", 0.4368, 0.6545, 0.8839], ["O", "2i", 0.2697, 0.0256, 0.9861], ["O", "2i", 0.4154, 0.2463, 0.9157], ["N", "2i", 0.0727, 0.3539, 0.232], ["N", "2i", 0.1411, 0.7643, 0.1305], ["N", "2i", 0.16, 0.4809, 0.8412], ["N", "2i", 0.1878, 0.6082, 0.162], ["N", "2i", 0.2299, 0.9113, 0.5369], ["N", "2i", 0.2325, 0.9741, 0.7657], ["N", "2i", 0.2739, 0.3197, 0.2456], ["N", "2i", 0.2608, -0.0024, 0.4428], ["N", "2i", 0.3085, 0.0863, 0.8911], ["N", "2i", 0.3135, 0.581, 0.7981], ["N", "2i", 0.3173, 0.1688, 0.5054], ["N", "2i", 0.3259, 0.2, 0.6397]], "relaxed_in": "r²SCAN+rVV10", "starting_structure": "a measured one from the Crystallography Open Database"}, "ground_state": {"method": "r²SCAN+rVV10", "program": "our DFT code", "energy_above_hull_meV_per_atom": 367, "magnetic_order": "none"}, "notes_on_the_results": {"notes": ["The remaining notes are on the crystal's structure and ground state.", "Its volume ends 5% smaller than in the measured structure from which it began. The calculation leaves out thermal and zero-point expansion."]}, "run_times": {"this_property": ["Our DFT code, r²SCAN+rVV10 single point with density of states (58 atoms, 48 k-points, 432-point k-mesh for the density of states): 3.5 min on 16 vCPUs (Intel Xeon)."]}}